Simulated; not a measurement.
{"formula": "C13H8F2O", "space_group": "C2/c", "property": "orbital make-up of the electronic states", "method": {"name": "r²SCAN+rVV10, with Löwdin's projections of the states", "program": "our DFT code", "known_error": "In our tests on 61 crystals, our DFT code and VASP agreed within 0.05 eV on a centre and 1 point on a share nine times in ten, but another choice of orbitals often changes a share by 10 to 60% of itself, and typically moves a centre by 0.1 eV, or by 0.3 for an early metal's d and 0.7 for a metal's p."}, "notes": ["Our DFT code projects the states on free atoms' orbitals, made orthogonal by Löwdin's method, and our own script averages over energy, so counts and shares are approximate.", "A shell's centre is the mean energy of the middle 80% of its filled states, over all its element's atoms, and its marks are the means around their 10% and 90% points. Its count includes its share of the bonds, so a formally empty shell has one too.", "What a shell has below the lowest energy that is counted, as in the 2s bands of N, O and F, is left out, so its count can be short.", "Energies are from the valence-band top, and states are counted down to −12 eV. A shell may have gaps between its marks, so its centre is a mean and needn't be a level. Weight in a distant band can pull a mark far out, and the centre too.", "The shares of the highest filled and the lowest empty state are means over any states that are degenerate with them. Those within 0.3 eV can differ, since a flatter band nearby can outweigh that state.", "The rest of the states lies in shells that aren't named, such as most elements' outer s, or in no orbital, as between the atoms.", "The remaining notes are on the crystal's structure and ground state.", "In a crystal of molecules, the gap in r²SCAN+rVV10 was typically 35 to 45% narrower than by G₀W₀ in our tests."], "values": {"filled_shells": {"C 2p": {"electrons_per_atom": 2.7, "centre_eV": -4.53, "lower_mark_eV": -9.4, "upper_mark_eV": -0.6}, "H 1s": {"electrons_per_atom": 0.7, "centre_eV": -5.52, "lower_mark_eV": -9.6, "upper_mark_eV": -2.6}, "O 2p": {"electrons_per_atom": 4.6, "centre_eV": -2.73, "lower_mark_eV": -6.1, "upper_mark_eV": -0.1}, "F 2p": {"electrons_per_atom": 5.3, "centre_eV": -5.63, "lower_mark_eV": -8.8, "upper_mark_eV": -2.8}}, "shares_within_0.3_eV_of_the_valence_band_top_percent": {"O 2p": 54, "C 2p": 40, "F 2p": 2, "H 1s": 1, "the rest": 3}, "shares_within_0.3_eV_of_the_conduction_band_bottom_percent": {"C 2p": 74, "O 2p": 20, "F 2p": 2, "the rest": 3}, "shares_of_the_highest_filled_state_percent": {"O 2p": 48, "C 2p": 47, "F 2p": 2, "H 1s": 1, "the rest": 3}, "shares_of_the_lowest_empty_state_percent": {"C 2p": 71, "O 2p": 23, "F 2p": 2, "H 1s": 1, "the rest": 3}}, "structure": {"cell": {"a": 23.092, "b": 6.032, "c": 6.95, "beta": 100.27}, "sites": [["C", "4e", 0, 0.0324, 0.25], ["C", "8f", 0.0569, 0.1523, 0.2668], ["C", "8f", 0.0618, 0.3655, 0.1926], ["C", "8f", 0.1083, 0.0372, 0.3473], ["C", "8f", 0.1165, 0.4617, 0.1959], ["C", "8f", 0.1633, 0.1313, 0.354], ["C", "8f", 0.166, 0.342, 0.2763], ["H", "8f", 0.0231, 0.4583, 0.1294], ["H", "8f", 0.1041, 0.128, 0.9044], ["H", "8f", 0.1208, 0.374, 0.6373], ["H", "8f", 0.2033, 0.0455, 0.4174], ["O", "4e", 0, 0.8286, 0.25], ["F", "8f", 0.2193, 0.4354, 0.2804]], "relaxed_in": "r²SCAN+rVV10", "starting_structure": "a measured one from the Crystallography Open Database"}, "ground_state": {"method": "r²SCAN+rVV10", "program": "our DFT code", "energy_above_hull_meV_per_atom": 250, "magnetic_order": "none"}, "notes_on_the_results": {"notes": ["The remaining notes are on the crystal's structure and ground state.", "Its volume ends 9% smaller and its cell's c ends 6% shorter than in the measured structure from which it began. The calculation leaves out thermal and zero-point expansion."]}, "run_times": {"this_property": ["Our DFT code, r²SCAN+rVV10 single point with density of states (48 atoms, 100 k-points, 800-point k-mesh for the density of states): 1.8 min on 16 vCPUs (AMD EPYC)."]}}